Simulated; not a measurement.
{"formula": "La2MgTiO6", "space_group": "P2_1/c", "property": "point defect", "of": {"defect": "Al on Ti's site"}, "method": {"name": "r²SCAN supercell at one k-point, searched from several starting structures in PBEsol, relaxed in VASP, given its energies by single points in our DFT code, corrected for its size, and set against HSE06's band edges", "program": "VASP 6.6.1 for the supercells' structures, with our DFT code for their energies, our DFT code for the band edges and the permittivity, and pydefect 0.10.1 for the correction", "known_error": "Twenty-four acceptors' levels were 0.26 eV from measured ones on average, and mostly too deep, and localised holes were up to 0.8 eV too deep; formation energies were 0.5 eV off for Schottky and Frenkel pairs, nearly all in halides, and a like calculation of neutral oxygen vacancies was 0.8 eV off. All those tests but the oxygen vacancies' had VASP's energies for the supercells, and not our DFT code's. The cells weren't relaxed again in our DFT code, which would usually change the energies only slightly. A capture's relaxation and emission peak are more sensitive to that."}, "notes": ["Charges from +3 to −1 were calculated, in a supercell of 80 atoms whose images lie 11.1 Å apart. There, at one mean-value k-point, away from Γ, VASP relaxed 16 defect structures with PBEsol, and then, with r²SCAN, the best at each charge that the defect held. A relaxation stops, often at its first step in the second functional, once it is predicted to gain under 4 meV more in the first or 8 meV in the second, and that gain is counted. One that runs out of steps may have up to 50 meV left. The size correction (after Kumagai and Oba) uses a static permittivity of 30 to 33 by axis.", "Its structure at a charge of +1 isn't described here, and may differ by bonds that are broken or made. Only the nearest neighbours are listed, so longer bonds may be left out. In such a compound of Ti, HSE06's gap may be too wide as well as too narrow, and the levels' depths err with it. The edges' error also passes into the formation energies of charged states, and of those with a shallow or localised carrier.", "The remaining notes are on the crystal's structure and ground state.", "In a wide-gap oxide of Ti, V, Nb, Ta, Mo or W, the gap in r²SCAN is typically 0 to 15% below the measured edge of absorption, by our tests."], "caution": "Some of these results are doubtful; see the notes after them.", "structure": {"cell": {"a": 5.559, "b": 5.587, "c": 9.624, "beta": 125.19}, "sites": [["La", "4e", 0.2562, 0.032, 0.7495], ["Mg", "2a", 0, 0, 0], ["Ti", "2d", 0.5, 0, 0.5], ["O", "4e", 0.1795, 0.0172, 0.257], ["O", "4e", 0.2635, 0.7087, 0.0404], ["O", "4e", 0.3341, 0.2212, 0.0421]], "relaxed_in": "r²SCAN", "starting_structure": "a measured one from the Crystallography Open Database"}, "values": {"host_band_gap_eV": 4.94, "stable_charges": null, "transition_levels": [{"charges": "+1/0", "above_valence_band_eV": null, "below_conduction_band_eV": null}, {"charges": "0/-1", "above_valence_band_eV": null, "below_conduction_band_eV": null}], "formation_energy_with_fermi_level_at_valence_band_top_eV": {"+1": null, "0": 1.41, "-1": 2.25}, "formation_energy_with_fermi_level_in_mid_gap_eV": -0.22, "growth_for_these_energies": {"favours_the_defect": "most", "chemical_potentials_from_elements_at_0_K_eV": {"Al": -7.23, "Ti": -9.11}, "in_equilibrium_with": ["O₂ gas at 1000 K and 1 bar", "solid MgO from the Materials Project", "solid La₂O₃ from the Materials Project", "solid LaAlO₃ from the Materials Project"]}, "unpaired_electrons": {"+1": 0, "0": 1, "-1": 0}, "capture_of_a_carrier": {"charge_before": 0, "captures": "electron", "zero_phonon_line_eV": 4.1, "relaxation_energy_eV": 1.12, "mean_phonon_energy_meV": 57, "huang_rhys_factor": 19.6, "classical_barrier_to_nonradiative_capture_eV": 2.0, "emission_peak_if_radiative_eV": 2.99, "emission_width_at_300_K_eV": 0.66}}, "ground_state": {"method": "r²SCAN", "program": "our DFT code", "energy_above_hull_meV_per_atom": 0, "magnetic_order": "none"}, "notes_on_the_results": {"notes": ["Aligned by the mean electrostatic potential, HSE06's valence-band top lies 0.71 eV below r²SCAN's, and its conduction-band bottom 0.55 eV above r²SCAN's, whose gap is 3.68 eV with the supercell's settings. Unless it is said below, a deep level stays put while those edges move, so its depth changes by that edge's shift.", "The formation energies and levels are from single points in our DFT code with r²SCAN, at the same k-point, on the structures that VASP relaxed: the perfect cell's and the defect's at charges of +2, +1, 0 and −1, and also as the trapped hole distorts it. The elements' energies are our DFT code's too, as the chemical potentials are. The structures, the spins, the orbitals that decide which states count and the relaxation that follows a capture are VASP's. So are r²SCAN's own gap and band edges above, and the energy by which the perfect crystal traps a carrier, which therefore compares only roughly with the energies here. Any other structure's energy is VASP's, plus the two codes' difference at the nearest of those charges.", "At the level (0/−1) the hole is localised on a pair of O that were 2.74 Å apart. Its energy is taken from the orbital that it empties, in the distorted cell with that orbital filled, since r²SCAN would spread it out, and moves with the valence-band top from r²SCAN to HSE06.", "At a charge of −1, it has 6 O at 1.93 Å, where Ti had 6 O at 1.96 Å. At a charge of +2, with one unpaired electron and 43% of the atoms' spin on three O, it has 6 O at 1.80 to 2.00 Å, where Ti had 6 O at 1.96 Å, and one O atom has moved 0.9 Å off its site, and two O have formed a bond of 1.53 Å. At a charge of 0 the defect has the localised hole. It is shared by two O, which close from 2.74 to 2.43 Å and hold 41% and 39% of its orbital.", "At a charge of 0 the defect can capture an electron from the conduction-band bottom, which frees 4.10 eV. The atoms then move, by 2.6 amu^½ Å in mass-weighted distance, and give 1.12 eV to phonons, so the emission peaks at 2.99 eV. Of that relaxation, 0.35 eV is the correction for the cell's size, mostly for the ions' polarisation beyond it. The motion and its forces are only those within the cell. By the forces that set off that motion, the phonons' mean energy is 57 meV, and so the Huang–Rhys factor is 20. That makes the band 0.59 eV wide at half its height in the cold, and 0.66 eV at 300 K. The two states' parabolas cross 2.0 eV up, which is the classical barrier to capture without light. Any error in HSE06's gap passes into these energies. Stiff modes rule the phonons' mean energy, so the Huang–Rhys factor is a lower bound. The electron is taken from its band's edge, though by this method it first traps itself in this crystal, by 0.62 eV, which would lower the zero-phonon line by as much. In our tests in GaN, this method's emission peaks were 0.15 to 0.9 eV too low.", "At a charge of +2, but for the move of the valence-band top to HSE06's, holes are bound hardly more deeply than in the perfect crystal, if at all, and may lie on the host. So that charge isn't counted. The closed shell at a charge of +1 came out unstable beside a stable open one, from whose structure it wasn't started. So a lower form or spin of it may have been missed, and its energy and levels aren't settled. By this method a hole also traps itself in the perfect crystal, by 0.38 eV, so no more than the rest of its depth binds it to the defect. Whether a charge more positive than +1 is stable isn't known, since that turns on an energy that this method can't give.", "O₂ is taken as no richer than at 1000 K and 1 bar, and all else is at 0 K. With the Fermi level less than 2.69 eV below the conduction-band bottom its energy is below zero, so it would form until it had pushed the Fermi level back.", "With two or more holes, this defect may have a lower structure than the search found, since two O atoms can then bond, and not every pair was tried. So the values that this is likeliest to change aren't given, and the others are for the structures that were found."]}, "run_times": {"this_property": ["Our DFT code, r²SCAN single point, 7 runs: from 18 s (20 atoms, 36 k-points) to 72 s (80 atoms, 1 k-point, spin-polarised, charged cell) on 4 vCPUs, summing to 4.3 min.", "Our DFT code, HSE06 single point with band energies (20 atoms, 24 k-points, bands at 3 k-points): 62 s on 16 vCPUs (AMD EPYC).", "Our DFT code, r²SCAN single point with band energies, 2 runs (20 atoms, 72 k-points): 15 s (bands at 14 k-points) and 31 s (bands at 4 k-points) on 4 vCPUs.", "Our DFT code, r²SCAN DFPT Γ-point phonons, permittivity and Born charges with their ground state (20 atoms, 36 k-points, further k-points of its own for the field's response): 52 s on 16 vCPUs (AMD EPYC).", "pydefect, finite-size charge corrections, 26 runs: 2 to 4 s each on 4 vCPUs, summing to 77 s.", "Its runs, timed or not, include those on the perfect crystal, and any on an element, but not those behind its hull of competing phases."]}}